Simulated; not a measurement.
{"formula": "Sc2Te3", "space_group": "P-31c", "property": "refractive index and optical absorption", "method": {"name": "r²SCAN+rVV10 by independent particles, moved to HSE06's gap, without excitons, local fields, phonons or spin–orbit coupling", "program": "dft", "known_error": "In our tests on 54 crystals with direct gaps over 1.2 eV, it missed the refractive index measured below the gap by 3% on average, while Abbe numbers were about a quarter too high, and absorption near the edge was often only half the measured."}, "notes": ["If p, d or f levels of Te form a band edge, spin–orbit coupling mixes them, which can brighten a weak or forbidden transition, though not one that parity forbids.", "The remaining notes are on the crystal's structure and ground state.", "The ground state's band edges weren't searched for again with spin–orbit coupling, so its gap with that may be too wide. The ground state's two gaps alone don't show whether spin–orbit coupling has inverted the bands.", "With spin–orbit coupling a gap in r²SCAN+rVV10 is usually too narrow, unless the bands are inverted, so it needn't be nearer the real one than the gap without."], "caution": "Some of these results are doubtful; see the notes after them.", "structure": {"cell": {"a": 7.139, "c": 13.571}, "sites": [["Sc", "2b", 0, 0, 0], ["Sc", "2c", "1/3", "2/3", 0.25], ["Sc", "4f", "1/3", "2/3", 0.5077], ["Te", "12i", 0.0058, 0.3346, 0.1251]], "relaxed_in": "r²SCAN+rVV10", "starting_structure": "a calculated one from the Open Quantum Materials Database"}, "values": {"refractive_index_at_long_wavelengths": 3.32, "electronic_permittivity": 11.0, "refractive_index_at_589_nm": 3.85, "refractive_index_at_589_nm_by_polarisation": {"across c": 4.25, "along c": 2.93}, "birefringence_at_long_wavelengths": 0.012, "birefringence_at_589_nm": 1.324, "abbe_number": null, "onset_of_direct_absorption_at_1_per_μm_eV": 1.12, "onset_above_band_gap_eV": 0.23, "onset_of_direct_absorption_at_10_per_μm_eV": 1.74, "direct_absorption_at_589_nm_per_μm": 26, "efficiency_of_an_ideal_solar_cell_0.5_μm_thick_by_direct_absorption_percent": 23.7}, "ground_state": {"method": "r²SCAN+rVV10", "program": "dft", "energy_above_hull_meV_per_atom": 0, "magnetic_order": "none"}, "notes_on_the_results": {"notes": ["Every transition is moved up by 0.45 eV, which makes the least direct gap 1.04 eV, as in HSE06. The band gap in HSE06 is 0.88 eV, and without phonons nothing is absorbed between the two.", "The transition across r²SCAN+rVV10's least direct gap, at Γ, is weak: its Kane energy 2|p|²/m is 0.88 eV, as a mean over polarisations (1.3 across c and 0.00 along c). That is summed over the 2 transitions within about 0.03 eV of the lowest. The first transition at that point whose mean Kane energy is 1 eV or more lies 0.06 eV higher.", "The polarisations' onsets lie close together: their spread, from where one reaches 1 per μm to where all do, is 0.03 eV.", "Up to 8 eV, the mean ε₂, smoothed by 0.1 eV, has a peak of 13 at 2.5 eV.", "Light of 589 nm lies above the direct gap, so the index there is the real part of a complex one, which we haven't tested and which can change fast with the wavelength. The mean index doesn't rise from 656 nm to 486, where it is 4.16 and 3.49, so it has no Abbe number.", "Sunlight (AM1.5G) offers 52.1 mA/cm² above the band gap of 0.88 eV, of which a film 500 nm thick on a mirror, with no reflection at its front, absorbs 43.4 by direct transitions. With only the radiative loss of a perfect absorber with that gap, a film's efficiency would be 23.7%.", "Spin–orbit coupling, which is left out, narrows the least direct gap by 0.34 eV, and may move the onsets by as much. A solar cell's efficiency could be far from this one.", "The onsets share the error of HSE06's gap. In our tests on 27 semiconductors to which it gave under 1 eV, HSE06 missed the measured gap by 0.2 eV on average.", "The remaining notes are on the crystal's structure and ground state.", "In r²SCAN+rVV10, a gap as narrow as this crystal's is often half the real one, or less."]}, "run_times": {"this_property": ["HSE06 single point with band energies (20 atoms, 32 k-points, bands at 1 k-point): 47 s on 32 vCPUs (AMD EPYC).", "r²SCAN+rVV10 single point with independent-particle optics, 2 runs (20 atoms, 75 k-points): 27 s (1 k-point for the optics, 72 empty bands) and 24 min (145 empty bands, k·p interpolation between the k-points) on 16 vCPUs (AMD EPYC).", "Together these used 7.0 vCPU-hours."]}}